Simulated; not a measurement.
{"what": "The passage of one Mg atom through monolayer InSe with one Se vacancy in the upper face.", "series": ["Metals through monolayer InSe with one Se vacancy in the upper face (the metal changes)", "Mg through openings in monolayer InSe (the opening changes)", "Mg through sheets with one chalcogen vacancy in the upper face (the sheet changes)"], "method": "Plane-wave PAW DFT in our DFT code, with a smooth cutoff about 450 eV, Gaussian smearing of 0.01 eV, a dipole correction and a search for lower electronic states at each minimum and top. Structures, and every value that names no other method, are from r²SCAN+rVV10 on Γ alone, at its own lattice constant. The values of HSE06+rVV10, rev-vdW-DF2, RPBE are single points at those structures, and not their own minima or saddles. HSE06's rVV10 has our DFT code's own fitted damping. RPBE has no dispersion. Each value under energies includes the change that r²SCAN+rVV10 gave on a Γ-centred 3×3 k-mesh. The periodic cell is neutral, with one guest, and the sheet free-standing, with no substrate, metal film or field. Energies are static, with no zero-point or thermal terms, and with collinear spin and no spin–orbit coupling.", "search": "The learned potential PET-MAD-S 1.6 proposed the structures: it dropped the atom on up to ten spots of each face (or of one, where they're alike) and put it at 16 random places in the sheet, all within 2.9 Å of the defect's middle, and relaxed 4 ways through, of which 2 had their minima relaxed in DFT. The minima and tops given here were then relaxed in r²SCAN+rVV10, with every atom free and the cell fixed, the tops by a climbing elastic band. The atom was also dropped into the widest channel in r²SCAN+rVV10 itself. The path is the lowest over all those hops, which may be joined through copies by symmetry. Hops that looked far lower than the highest weren't climbed. No path was tried on which the atom stays behind in place of one of the sheet's, so a lower route may exist. The landings and the path were chosen on the coarser k-mesh. In choosing the deepest minimum, one more within 0.15 eV of the lowest was also compared on the finer one.", "lab_check": "The barriers are unchecked, as we found no measured one for a metal's passage through a known opening. Against related measurements, mostly on supported sheets or bulk crystals, r²SCAN+rVV10 missed two of our marks. Taking a top under the free atom's energy plus 0.3 eV as passable, it gave 4 of 5 reported outcomes (3 of them inferred with DFT's help), but not the only one that was blocked, Au at bilayer silica. For K on graphene it gave a binding 46% (0.46 eV) stronger, and a height just over 7% lower, than those on graphite, against marks of 25% and 7%. It met our marks on 6 bond lengths in graphene's holes (1.2% off on average; 4 are EXAFS fits of N-doped carbon powders) and on adatoms' sites and magnetism (5 of 6 right, but not Co's site).", "known_errors": "The search can miss a lower path or minimum. A second one, with other random starts and twice the effort, moved 5 of 58 random cases' barriers by over 0.1 eV: one down by 0.4 eV (53%), and four up by 8 to 14%. Another learned potential led DFT to a barrier over 0.1 eV lower in 2 of 27 (by 4 to 5%), and to such a deeper minimum in 1 of 28 (by 7% of its binding). Cells about twice as large moved 10 barriers by 0.05 eV on average (1.5% of their mean, but 45% of the smallest), and their binding energies by up to 7%, though the cases that depend most on the k-mesh weren't among them. In 4 cases VASP, on the same structures, differed by up to 0.02 eV in the barrier (at most 8%) and up to 0.13 eV in the binding energy (29% of that one).", "definitions": "A minimum counts if the guest has pulled none of the sheet's atoms from its place and lies within 3.7 Å of the defect's axis, or else only where no other was found. A landing is the lowest such one that an atom dropped from that side relaxed into, which can lie within the sheet, or at which the proposed paths stopped at over 3.2 Å from the middle on that side, if the way from there has the same top. A barrier is the path's top over that landing, so it leaves out the energy to get away again afterwards. The binding energy is the free atom's and the empty sheet's, less that of the deepest minimum that counts, which needn't lie on the path. A height is over the sheet's middle plane, as that lies about the atom. The solid metal is hcp Mg. An atom is out of its place if it has lost over half of its bonds or, except at a landing, if the guest has taken its site. Such exchanges weren't searched for, and can lie much deeper.", "empty_sheet": {"cell": "In32Se31", "unstrained_lattice_constant_A": 4.007, "faces_are_alike": false, "widest_straight_channel_radius_to_the_nuclei_A": 2.16, "cell_moment_muB": {"r²SCAN+rVV10": 0.0, "HSE06+rVV10": 0.0, "rev-vdW-DF2": 0.0, "RPBE": 0.0}, "highest_filled_and_lowest_empty_level_from_the_upper_vacuum_eV": {"r²SCAN+rVV10": [-5.92, -4.2], "HSE06+rVV10": [-6.11, -4.07]}, "about": "This is the lowest form that was found from starts near the plain cut. One whose atoms have hopped to other sites could be lower.", "largest_move_as_the_opening_relaxed_A": 0.35}, "free_atom_moment_muB": {"r²SCAN+rVV10": 0.0, "HSE06+rVV10": 0.0, "rev-vdW-DF2": 0.0, "RPBE": 0.0}, "outcome": "A trap lies on the path, out of which the atom has to climb about 1.4 eV in r²SCAN+rVV10, more than the barrier from above. On the way from below the atom meets a trap, out of which it has to climb about 1.0 eV in r²SCAN+rVV10, more than the barrier from that side. In r²SCAN+rVV10 the opening holds the atom 1.2 eV more tightly than the perfect sheet does, so getting away costs more than passing. In its deepest minimum the guest has opened a bond of the sheet, and pushed one In 1.9 Å from its site. That minimum still counts, as each atom keeps at least half of its bonds.", "energies": {"barrier_from_above_eV": {"r²SCAN+rVV10": 0.8, "HSE06+rVV10": 0.78, "rev-vdW-DF2": 0.64, "RPBE": 0.71}, "barrier_from_below_eV": {"r²SCAN+rVV10": 0.86, "HSE06+rVV10": 0.73, "rev-vdW-DF2": 0.87, "RPBE": 0.89}, "binding_energy_eV": {"r²SCAN+rVV10": 1.41, "HSE06+rVV10": 1.24, "rev-vdW-DF2": 1.17, "RPBE": 0.8}, "top_over_the_free_atom_eV": {"r²SCAN+rVV10": -0.4, "HSE06+rVV10": -0.35, "rev-vdW-DF2": -0.1, "RPBE": 0.28}, "top_over_the_deepest_minimum_eV": {"r²SCAN+rVV10": 1.0, "HSE06+rVV10": 0.89, "rev-vdW-DF2": 1.07, "RPBE": 1.08}, "deepest_minimum_over_the_solid_metal_eV": {"r²SCAN+rVV10": 0.41}, "top_over_the_solid_metal_eV": {"r²SCAN+rVV10": 1.41}, "deepest_minimum_over_an_adatom_on_the_perfect_sheet_eV": {"r²SCAN+rVV10": -1.18, "HSE06+rVV10": -1.1, "rev-vdW-DF2": -0.82, "RPBE": -0.84}, "top_over_an_adatom_on_the_perfect_sheet_eV": {"r²SCAN+rVV10": -0.18, "HSE06+rVV10": -0.21, "rev-vdW-DF2": 0.25, "RPBE": 0.24}}, "agreement": {"barrier_from_above": "The 4 functionals span 0.16 eV (20% of r²SCAN+rVV10's value), and agree on the sign.", "binding_energy": "The 4 functionals span 0.61 eV (43% of r²SCAN+rVV10's value), and agree on the sign.", "top_over_the_free_atom": "The 4 functionals span 0.68 eV (170% of r²SCAN+rVV10's value), and differ in sign."}, "landing_from_above": {"height_A": 3.0, "nearest_neighbours_A": {"Se": [2.46, 2.67], "In": [2.83, 3.0]}, "guest_hirshfeld_moment_muB": 0.0, "guest_bader_charge_e": 1.51, "sheet_bonds_opened": ["In–Se from 2.68 to 4.47 Å"], "sheet_bonds_made": ["In–In from 3.40 to 2.79 Å"], "largest_move_of_a_sheet_atom_A": 1.02, "cell_moment_muB": {"r²SCAN+rVV10": 0.0, "HSE06+rVV10": 0.0, "rev-vdW-DF2": 0.0, "RPBE": 0.0}, "highest_filled_and_lowest_empty_level_from_the_upper_vacuum_eV": {"r²SCAN+rVV10": [-5.19, -3.97], "HSE06+rVV10": [-5.4, -3.89]}}, "landing_from_below": {"height_A": -3.69, "nearest_neighbours_A": {"Se": [2.46, 2.5, 2.5]}, "guest_hirshfeld_moment_muB": 0.0, "guest_bader_charge_e": 1.63, "largest_move_of_a_sheet_atom_A": 0.57, "cell_moment_muB": {"r²SCAN+rVV10": 0.0, "HSE06+rVV10": 0.0, "rev-vdW-DF2": 0.0, "RPBE": 0.0}, "highest_filled_and_lowest_empty_level_from_the_upper_vacuum_eV": {"r²SCAN+rVV10": [-5.07, -4.29], "HSE06+rVV10": [-5.21, -4.27]}}, "deepest_minimum": {"height_A": -3.22, "nearest_neighbours_A": {"Se": [2.45, 2.53, 2.54]}, "guest_hirshfeld_moment_muB": 0.0, "guest_bader_charge_e": 1.63, "sheet_bonds_opened": ["In–Se from 2.65 to 4.99 Å"], "largest_move_of_a_sheet_atom_A": 1.86, "cell_moment_muB": {"r²SCAN+rVV10": 0.0, "HSE06+rVV10": 0.0, "rev-vdW-DF2": 0.0, "RPBE": 0.0}, "highest_filled_and_lowest_empty_level_from_the_upper_vacuum_eV": {"r²SCAN+rVV10": [-5.37, -4.26], "HSE06+rVV10": [-5.5, -4.19]}}, "top_of_the_path": {"height_A": -0.42, "nearest_neighbours_A": {"Se": [2.69], "In": [2.7, 2.81, 2.93, 3.0]}, "guest_hirshfeld_moment_muB": 0.0, "guest_bader_charge_e": 1.57, "largest_move_of_a_sheet_atom_A": 0.74, "cell_moment_muB": {"r²SCAN+rVV10": 0.0, "HSE06+rVV10": 0.0, "rev-vdW-DF2": 0.0, "RPBE": 0.0}, "highest_filled_and_lowest_empty_level_from_the_upper_vacuum_eV": {"r²SCAN+rVV10": [-5.15, -4.11], "HSE06+rVV10": [-5.31, -4.04]}, "energy_of_bending_the_sheet_alone_eV": 2.08}, "lower_minimum_with_an_atom_of_the_sheet_out_of_its_place": {"under_the_deepest_that_counts_eV": 0.97, "height_A": -2.09, "from_the_axis_A": 2.24, "nearest_neighbours_A": {"Se": [2.52, 2.54, 2.54], "In": [2.92]}, "sheet_bonds_opened": ["In–In from 2.83 to 3.47 Å", "In–Se from 2.65 to 4.45 Å", "In–Se from 2.65 to 4.27 Å", "In–Se from 2.65 to 4.27 Å"], "sheet_bonds_made": ["In–Se from 4.64 to 2.78 Å", "In–Se from 4.64 to 2.78 Å"]}, "path": {"about": "From above to below, in r²SCAN+rVV10, without the finer mesh. Energies count from the landing from above, and the images' include the smearing's entropy.", "steps": [{"minimum_eV": 0.0, "height_A": 3.0, "nearest_neighbours_A": {"Se": [2.46, 2.67], "In": [2.83, 3.0]}}, {"hop": "climbed", "top_eV": 0.29, "images_height_A": [3.0, 3.15, 3.3, 3.44, 3.59], "images_eV": [0.0, 0.12, 0.2, 0.29, 0.25], "images_cell_moment_muB": [0, 0, 0, 0, 0]}, {"minimum_eV": 0.25, "height_A": 3.59, "nearest_neighbours_A": {"Se": [2.54, 2.59], "In": [2.78]}}, {"hop": "climbed", "top_eV": 0.26, "images_height_A": [3.59, 3.51, 3.01, 2.97, 2.45, 1.76, 1.01, 0.28], "images_eV": [0.25, 0.26, 0.0, 0.13, -0.14, -0.21, -0.09, -0.19], "images_cell_moment_muB": [0, 0, 0, 0, 0, 0, 0, 0], "its_dips_relaxed": [{"minimum_eV": 0.0, "height_A": 3.01, "nearest_neighbours_A": {"Se": [2.46, 2.67], "In": [2.83, 3.01]}}, {"minimum_eV": -0.53, "height_A": 1.69, "nearest_neighbours_A": {"Se": [2.49, 2.49], "In": [2.88, 3.0]}}]}, {"minimum_eV": -0.19, "height_A": 0.28, "nearest_neighbours_A": {"Se": [2.48, 2.58], "In": [2.82, 2.92]}}, {"hop": "climbed", "top_eV": 0.83, "images_height_A": [0.28, 0.19, -0.42, -1.18, -1.57, -3.04, -3.13, -3.48, -3.69], "images_eV": [-0.19, -0.06, 0.83, 0.59, 0.55, -0.21, 0.28, 0.26, 0.01], "images_cell_moment_muB": [0, 0, 0, 0, 0, 0, 0, 0, 0], "its_dips_relaxed": [{"minimum_eV": -0.22, "height_A": -3.22, "nearest_neighbours_A": {"Se": [2.45, 2.53, 2.54]}}]}, {"minimum_eV": 0.01, "height_A": -3.69, "nearest_neighbours_A": {"Se": [2.46, 2.5, 2.5]}}], "crosses_this_far_from_the_axis_A": 3.1, "higher_paths_tops_eV": [1.02]}, "structures": {"about": "Cartesian positions in Å, from r²SCAN+rVV10, of the guest and of 24 of the sheet's atoms about its way.", "cell": [[16.03, 0.0, 0.0], [-8.015, 13.882, 0.0], [0.0, 0.0, 19.0]], "empty": ["In -1.70 0.98 1.35", "In -1.94 1.12 -1.46", "Se 0.00 0.00 -2.88", "Se -1.94 3.34 2.62", "Se -2.00 3.47 -2.66", "In 0.00 -1.97 1.35", "In 0.00 -2.24 -1.46", "Se 1.92 -3.35 2.62", "Se 2.01 -3.47 -2.66", "In 1.70 0.98 1.35", "In 1.94 1.12 -1.46", "Se 3.86 0.01 2.62", "Se 4.01 0.00 -2.66", "Se 1.94 3.34 2.62", "Se 2.00 3.47 -2.66", "In 4.00 -2.31 1.38", "In 4.02 -2.32 -1.40", "Se -3.86 0.01 2.62", "Se -4.01 0.00 -2.66", "In -1.97 -5.74 1.42", "In -4.00 -2.31 1.38", "In -4.02 -2.32 -1.40", "Se -1.92 -3.35 2.62", "Se -2.01 -3.47 -2.66"], "landing_from_above": ["Mg -1.73 -1.52 3.04", "In -1.86 0.91 1.30", "In -1.83 1.14 -1.51", "Se 0.15 0.11 -2.86", "Se -1.95 3.24 2.59", "Se -2.02 3.49 -2.68", "In 0.43 -1.19 1.24", "In 0.06 -2.11 -1.36", "Se 1.78 -3.19 2.60", "Se 1.99 -3.42 -2.65", "In 2.14 1.01 1.12", "In 2.23 1.33 -1.64", "Se 4.13 0.05 2.61", "Se 4.17 -0.03 -2.86", "Se 1.97 3.25 2.56", "Se 2.06 3.65 -2.94", "In 3.95 -2.27 1.38", "In 4.01 -2.25 -1.42", "Se -3.99 -0.15 2.69", "Se -3.94 -0.07 -2.57", "In -2.06 -5.80 1.55", "In -4.27 -2.59 1.49", "In -4.01 -2.38 -1.29", "Se -2.62 -3.81 3.20", "Se -1.95 -3.41 -2.53"], "landing_from_below": ["Mg -1.95 -1.13 -3.53", "In -1.92 0.71 1.64", "In -2.03 1.35 -1.18", "Se -0.01 0.11 -2.66", "Se -1.97 3.27 2.59", "Se -2.04 3.50 -2.79", "In 0.03 -1.46 1.60", "In 0.15 -2.15 -1.10", "Se 1.91 -3.30 2.65", "Se 1.96 -3.39 -2.60", "In 1.94 0.75 1.44", "In 2.31 1.34 -1.37", "Se 4.17 -0.01 2.71", "Se 4.08 -0.04 -2.84", "Se 1.99 3.25 2.52", "Se 2.03 3.54 -2.88", "In 4.01 -2.30 1.43", "In 4.04 -2.26 -1.38", "Se -4.19 -0.04 2.85", "Se -4.02 -0.05 -2.63", "In -2.00 -5.68 1.50", "In -4.06 -2.35 1.63", "In -4.13 -2.33 -1.17", "Se -1.92 -3.36 2.69", "Se -1.98 -3.38 -2.44"], "deepest_minimum": ["Mg -1.80 1.04 -3.02", "In -1.56 0.90 1.52", "In -3.29 1.90 -0.45", "Se 0.31 -0.18 -3.21", "Se -1.97 3.41 2.69", "Se -2.05 3.54 -2.66", "In 0.22 -1.90 1.34", "In 0.01 -2.19 -1.49", "Se 2.03 -3.43 2.61", "Se 2.04 -3.49 -2.65", "In 1.76 0.76 1.34", "In 1.90 1.08 -1.49", "Se 3.99 -0.04 2.61", "Se 4.04 -0.02 -2.65", "Se 1.95 3.20 2.54", "Se 1.99 3.45 -2.70", "In 4.10 -2.37 1.39", "In 4.05 -2.34 -1.39", "Se -3.94 0.00 2.69", "Se -4.09 0.01 -2.65", "In -1.94 -5.70 1.40", "In -3.94 -2.27 1.41", "In -3.98 -2.34 -1.38", "Se -1.80 -3.29 2.54", "Se -2.00 -3.45 -2.70"], "top_of_the_path": ["Mg -1.71 -1.35 -0.31", "In -2.11 0.85 1.39", "In -2.41 1.55 -1.42", "Se -0.22 0.00 -2.34", "Se -1.98 3.24 2.57", "Se -2.03 3.66 -3.02", "In 0.46 -1.58 1.75", "In 0.66 -2.36 -1.15", "Se 2.12 -3.49 2.77", "Se 2.21 -3.52 -2.80", "In 2.00 0.89 1.49", "In 1.92 1.17 -1.30", "Se 4.13 -0.07 2.73", "Se 3.92 -0.03 -2.64", "Se 1.95 3.31 2.64", "Se 2.02 3.43 -2.70", "In 4.10 -2.39 1.45", "In 4.13 -2.34 -1.37", "Se -4.24 0.05 2.83", "Se -4.17 -0.02 -2.82", "In -1.97 -5.73 1.47", "In -4.17 -2.20 1.50", "In -4.29 -2.22 -1.37", "Se -1.83 -3.18 2.30", "Se -1.90 -3.26 -2.19"]}, "run_times": ["relaxation with r²SCAN+rVV10 in our DFT code (4 atoms): 9 s on 8 vCPUs (AMD EPYC).", "starting structures, relaxed by the learned potential PET-MAD-S 1.6 (63 atoms): 28 s on 4 vCPUs (AMD EPYC).", "r²SCAN+rVV10 relaxations in our DFT code, with searches for lower electronic states, 29 runs (63 to 64 atoms): 47 to 646 s each on 16 vCPUs (AMD EPYC, Intel Xeon).", "a search for resting places and paths, by the learned potential PET-MAD-S 1.6 (64 atoms): 541 s on 8 vCPUs (Intel Xeon).", "r²SCAN+rVV10 climbing elastic band in our DFT code, with a search for lower electronic states at its top, 5 runs (64 atoms): 353 to 1,742 s each on 16 vCPUs (AMD EPYC, Intel Xeon).", "single points in our DFT code, with searches for lower electronic states, by r²SCAN+rVV10, rev-vdW-DF2, RPBE, 7 runs (1 to 64 atoms): 26 to 890 s each on 16 vCPUs (AMD EPYC, AMD EPYC 9755, Intel Xeon).", "HSE06+rVV10 single point in our DFT code, started from r²SCAN+rVV10's, with searches for lower electronic states, 5 runs (1 to 64 atoms): 22 to 32 s each on one H100.", "single points in our DFT code, with searches for lower electronic states, by r²SCAN+rVV10 (63 atoms): 125 s on 16 vCPUs (Intel Xeon).", "HSE06+rVV10 single point in our DFT code, started from r²SCAN+rVV10's, with searches for lower electronic states (63 atoms): 25 s on one H200.", "r²SCAN+rVV10 relaxation of the solid metal in our DFT code (2 atoms): 8 s on 8 vCPUs (AMD EPYC)."]}